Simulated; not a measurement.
{"formula": "Cs3AsO4", "space_group": "Pnma", "property": "dielectric response", "method": {"name": "r²SCAN perturbation theory, at 0 K", "program": "dft", "known_error": "In our tests against measurements, in r²SCAN, electronic permittivities of main-group and closed-shell compounds were typically 4% too high (65 crystals), and static ones under 20 were 4% off (85, mostly measured at room temperature)."}, "notes": ["The indices and the reflectance, at normal incidence, hold well below the gap and above the vibrations, and the polarisability is by Clausius and Mossotti's relation. A single permittivity is a mean over directions, and the single index and the reflectance follow from the mean electronic permittivity. The principal indices are listed lowest first, and the birefringence is their spread.", "Tensors have x along a and y in the plane of a and b, and a Born tensor is that of the atom at its site's listed position, with a row for each direction of the field. An element's sites are numbered in the structure's order.", "The listed frequencies are harmonic, at Γ and transverse, with each degenerate set given once. Stability away from Γ wasn't calculated.", "The remaining notes are on the crystal's structure and ground state.", "The gap in r²SCAN is typically 20 to 30% too narrow, by our tests."], "values": {"static_permittivity": 8.37, "electronic_permittivity": 2.76, "ionic_permittivity": 5.6, "refractive_index": 1.66, "principal_refractive_indices": [1.661, 1.661, 1.665], "birefringence": 0.004, "reflectance_below_the_gap": 0.062, "electronic_polarisability_Å3_per_formula_unit": 16.6, "static_permittivity_tensor": [[8.52, 0, 0], [0, 8.7, 0], [0, 0, 7.88]], "electronic_permittivity_tensor": [[2.77, 0, 0], [0, 2.76, 0], [0, 0, 2.76]], "born_charges_e": [{"site": "Cs1", "mean": 1.39, "tensor": [[1.36, 0, -0.21], [0, 1.42, 0], [-0.14, 0, 1.4]]}, {"site": "Cs2", "mean": 1.32, "tensor": [[1.37, 0.01, 0.04], [0.03, 1.32, 0.13], [0.02, 0.18, 1.28]]}, {"site": "As", "mean": 3.03, "tensor": [[3.05, 0, -0.1], [0, 3.04, 0], [-0.06, 0, 2.99]]}, {"site": "O1", "mean": -1.82, "tensor": [[-2.28, 0, 0.44], [0, -1.52, 0], [0.43, 0, -1.65]]}, {"site": "O2", "mean": -1.79, "tensor": [[-2.01, 0, -0.48], [0, -1.47, 0], [-0.45, 0, -1.89]]}, {"site": "O3", "mean": -1.73, "tensor": [[-1.42, 0.02, -0.1], [0.04, -2.05, -0.51], [-0.08, -0.53, -1.7]]}], "infrared_active_frequencies_cm-1": [39, 49, 49, 59, 62, 67, 69, 72, 75, 81, 83, 89, 93, 104, 107, 112, 118, 120, 123, 134, 306, 307, 322, 373, 375, 379, 384, 397, 761, 769, 778, 778, 782, 783, 789], "permittivity_that_each_adds": [0.01, 0.04, 0.01, 0.04, 0.0, 0.72, 0.16, 0.04, 0.22, 0.71, 0.27, 0.03, 0.18, 0.82, 0.37, 0.61, 0.18, 0.35, 0.15, 0.01, 0.0, 0.0, 0.0, 0.14, 0.11, 0.14, 0.0, 0.02, 0.09, 0.08, 0.09, 0.0, 0.0, 0.0, 0.01], "other_optical_frequencies_cm-1": [29, 36, 40, 40, 42, 47, 48, 50, 51, 54, 55, 58, 64, 65, 66, 66, 69, 70, 72, 72, 72, 75, 77, 79, 85, 101, 103, 109, 113, 113, 121, 122, 126, 131, 134, 136, 137, 300, 304, 307, 317, 319, 374, 376, 377, 384, 386, 393, 406, 760, 769, 773, 782, 784, 784, 787, 795, 798], "highest_polar_longitudinal_frequency_cm-1": 816}, "structure": {"cell": {"a": 12.536, "b": 9.062, "c": 6.63}, "sites": [["Cs", "4c", 0.0755, 0.25, 0.1423], ["Cs", "8d", 0.1451, 0.0071, 0.6882], ["As", "4c", 0.3871, 0.25, 0.7738], ["O", "4c", 0.2713, 0.25, 0.909], ["O", "4c", 0.4909, 0.25, 0.9404], ["O", "8d", 0.1069, 0.5953, 0.1291]], "relaxed_in": "r²SCAN", "starting_structure": "a measured one from the Crystallography Open Database"}, "ground_state": {"method": "r²SCAN", "program": "dft", "energy_above_hull_meV_per_atom": 0, "magnetic_order": "none"}, "notes_on_the_results": {"notes": ["Of the 5.60 that the ions add to the mean permittivity, 0.82 comes from the vibration at 104 cm⁻¹ (kinetic energy 46% Cs, 32% O and 22% As), 0.72 from that at 67 cm⁻¹ (79% Cs and 12% O) and 0.71 from that at 81 cm⁻¹ (57% Cs, 28% O and 15% As). The polar vibrations' mean frequency, weighted by what each adds and taken over inverse squares, is 94 cm⁻¹.", "The lowest optical vibration's kinetic energy is 94% Cs, and the highest one's 77% O and 23% As.", "The structure's symmetry forbids piezoelectricity."]}, "run_times": {"this_property": ["r²SCAN DFPT Γ-point phonons, permittivity and Born charges with their ground state (32 atoms, 12 k-points, further k-points of its own for the field's response): 7 s on one H100 GPU."]}}